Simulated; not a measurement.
{"formula": "CeBiSe2F2", "space_group": "R-3m", "property": "band gap", "method": {"name": "HSE06, without phonons or spin–orbit coupling", "program": "dft", "known_error": "We have no test on such magnets, and in our tests on 44 magnetic insulators of 3d metals HSE06 missed the measured gap by 0.7 eV on average."}, "notes": ["The least direct gap is taken within one spin.", "Spin–orbit coupling, which is left out, may narrow this gap.", "In our tests on 266 insulators with bismuth, it took 0.45 eV off the gap in the median, and up to 1.7.", "HSE06's band edges were sought on its k-mesh, at points where the ground state's bands lie at or near their edges, and where its own levels pointed to a narrower gap. So a place that symmetry doesn't fix is usually taken from those bands, and is only rough.", "HSE06 with spin–orbit coupling isn't set up here for magnets.", "Coordinates of k are in the reciprocal axes of the conventional cell.", "The remaining notes are on the crystal's structure and ground state.", "r²SCAN leaves the 4f electron of trivalent Ce at the Fermi level, which can make an insulator a metal. A partly filled 4f shell has several states in r²SCAN, and a calculation can end in one that is up to 0.1 eV per atom above the lowest.", "The ground state's two gaps alone don't show whether spin–orbit coupling has inverted the bands.", "r²SCAN can choose the wrong magnetic order, or give one to a crystal that really has none."], "caution": "The crystal's structure or ground state is in some doubt; see the notes after the results.", "structure": {"cell": {"a": 4.215, "c": 27.894}, "sites": [["Ce", "3a", 0, 0, 0], ["Bi", "3b", 0, 0, 0.5], ["Se", "6c", 0, 0, 0.1079], ["F", "6c", 0, 0, 0.3218]], "relaxed_in": "r²SCAN", "starting_structure": "a calculated one, made by putting other elements into a structure from the Materials Project or the Crystallography Open Database and relaxing it with the learned potential PET-OMat"}, "values": {"band_gap_eV": 1.97, "gap_type": "indirect", "valence_top_at": "near k = (0.2, 0.2, 1.5)", "conduction_bottom_at": "zone-boundary point k = (0, 0, 1.5)", "least_direct_gap_eV": 2.56, "least_direct_gap_at": "zone-boundary point k = (0, 0, 1.5)", "band_gap_with_spin_orbit_eV": null}, "ground_state": {"method": "r²SCAN", "program": "dft", "energy_above_hull_meV_per_atom": 47, "band_gap_eV": 0.9, "band_gap_with_spin_orbit_eV": 0.27, "magnetic_order": "ferromagnetic", "kind_of_order_is_decided_in_this_method": false}, "notes_on_the_results": {"notes": ["Both edges belong to the minority spin.", "The remaining notes are on the crystal's structure and ground state.", "The magnetic order is undecided, since the lowest states are too close to rank with confidence.", "A distortion to a lower symmetry strains the crystal by up to 0.4%, which is averaged out in the structure that is given.", "A run with spin–orbit coupling can settle in several states, so it was started both afresh and from the saved density of a run without the coupling. The start from the density gives the values with the coupling, since it ended 88 meV per Ce atom below the fresh start, which had a gap of 0.31 eV. These starts can't rule out a still lower state. Each run that read the density was on the DFT code, and its time includes a repeat of the run that saved it."]}, "run_times": {"this_property": ["HSE06 single point with band energies, with its SCF unconverged, 2 runs (6 atoms, 50 k-points, bands at 5 k-points, spin-polarised): 39 to 67 s each on 16 vCPUs (Intel Xeon).", "PBEsol+U single point, 3 runs (6 atoms, 24 k-points, spin-polarised): 14 to 83 s each on 4 vCPUs (Intel Xeon), summing to 2.0 min.", "PBEsol+U search for the lowest filling of the orbitals (6 atoms, 24 k-points, spin-polarised, light settings): 55 s on 4 vCPUs (Intel Xeon).", "HSE06 single point with band energies (6 atoms, 50 k-points, bands at 5 k-points, spin-polarised): 1.8 min on 16 vCPUs (Intel Xeon).", "Together these used 69 vCPU-minutes."]}}